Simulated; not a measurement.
{"formula": "Nb7Ru", "space_group": "I4/mmm", "property": "relaxed structure and formation energy", "method": {"name": "r²SCAN", "program": "dft", "known_error": "On alloys and other crystals with few anions or none in our tests, it missed measured formation enthalpies by 0.05 eV per atom and volumes by 1.5% on average. Its competing phases and elements may have used one too. Put on one zero, their energies agreed within 0.13 meV per atom in nine of ten, but about one magnetic run in fifty ended in another state."}, "notes": ["A learned potential took the relaxation's first steps, and DFT finished it. No distortion of lower symmetry was looked for, except any that an order of spins or orbitals brings, so the crystal may be unstable against one.", "The hull is built from a list of measured and predicted phases of these elements, in the same method. Most of those were relaxed by a learned potential and then loosely by DFT, which in a few left the potential's cell as it was.", "In our tests the cohesive energies of 22 transition metals missed by 0.4 eV per atom on average, and a compound carries its elements' errors in proportion.", "The states at the Fermi level are averaged over about 0.1 eV.", "A label such as Nb1 counts that element's sites, in the structure's order.", "The formation energy is relative to bcc Nb and hcp Ru."], "structure": {"cell": {"a": 4.6, "c": 13.104}, "sites": [["Nb", "2a", 0, 0, 0], ["Nb", "4e", 0, 0, 0.2469], ["Nb", "8g", 0, 0.5, 0.1221], ["Ru", "2b", 0, 0, 0.5]], "relaxed_in": "r²SCAN", "before_relaxation": {"source": "a calculated one from the Alexandria database", "space_group": "I4/mmm", "cell": {"a": 4.622, "c": 13.162}, "sites": [["Nb", "2a", 0, 0, 0], ["Nb", "4e", 0, 0, 0.2469], ["Nb", "8g", 0, 0.5, 0.1228], ["Ru", "2b", 0, 0, 0.5]]}}, "values": {"formation_energy_eV_per_atom": -0.143, "energy_above_hull_meV_per_atom": 0, "cohesive_energy_eV_per_atom": 6.56, "band_gap_eV": 0.0, "states_at_fermi_level_per_eV_per_atom": 0.77, "unenhanced_sommerfeld_coefficient_mJ_per_K2_per_mol_of_atoms": 1.82, "density_g_per_cm3": 9.0, "volume_Å3_per_atom": 17.33, "magnetic_order": "none", "dimensions_of_bonding": 3, "is_polar": false, "nearest_neighbours_Å": {"Nb–Nb": 2.8, "Nb–Ru": 2.8}, "neighbours": {"Nb1": "10 Nb (8 at 2.80 and 2 at 3.24 Å) and 4 Ru at 3.25 Å", "Nb2": "13 Nb (8 at 2.82 to 2.87 and 5 at 3.24 to 3.25 Å) and 1 Ru at 3.32 Å", "Nb3": "12 Nb at 2.80 to 3.35 Å and 2 Ru at 2.80 Å", "Ru": "14 Nb (8 at 2.80, 4 at 3.25 and 2 at 3.32 Å)"}, "lowest_mixture_of_other_formulas": [{"formula": "Nb8Ru", "space_group": "I4/mmm", "share_of_atoms": 0.9, "formation_energy_eV_per_atom": -0.13, "structure_is_from": "OQMD"}, {"formula": "Nb3Ru", "space_group": "P4/mmm", "share_of_atoms": 0.1, "formation_energy_eV_per_atom": -0.247, "structure_is_from": "OQMD"}], "energy_above_that_mixture_meV_per_atom": -1}, "notes_on_the_results": {"notes": ["Another structure of this formula, one from our own calculations in space group Im-3m, lies 17 meV per atom above the crystal.", "The relaxed crystal is itself among the listed phases, one from Alexandria.", "No lower state came from starting with parallel or opposed spins."]}, "run_times": {"relaxation_and_ground_state": ["The learned potential PET-MAD, first guess at the structure, which DFT may not use (8 atoms): 11 s on 4 vCPUs (AMD EPYC).", "r²SCAN single point, 11 runs: from 6 s (8 atoms, 243 k-points, light settings) to 23 s (16 atoms, 128 k-points, spin-polarised, light settings) on 4 vCPUs (AMD EPYC), summing to 2.2 min.", "r²SCAN single point (16 atoms, 128 k-points, spin-polarised, light settings): 9 s on 16 vCPUs (AMD EPYC).", "r²SCAN relaxation (8 atoms, 256 k-points, 6 steps): 13 s on 4 vCPUs (AMD EPYC).", "r²SCAN single point with band energies (8 atoms, 288 k-points, bands at 153 k-points): 16 s on 4 vCPUs (AMD EPYC).", "Together these used 14 vCPU-minutes."]}}